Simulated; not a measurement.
{"layers_of": "H", "formula": "H", "series": "Only the coverage changes.", "face": "PtSi(011)", "about": "Part of a network of reactions for the thermal atomic layer deposition of PtSi on itself. The slab was cut from the crystal at rev-vdW-DF2's lattice (a = 5.657, b = 3.626, c = 5.967 Å), and is 8.2 Å thick, with its lowest 50% of atoms held and Si outermost. In rev-vdW-DF2 it had the lowest surface energy of 37 endings of 9 low-index faces that aren't polar, each in its smallest cell, at chemical potentials midway between those of the film's equilibria with its two neighbouring solids. In rev-vdW-DF2's tests of this slab with Cl, CO and an adatom, a finer k-mesh than the energies' moved an energy of adsorption by up to 0.02 eV (1.4%), and more held layers by 0.11 eV (9.7%), where the percentages are of those energies' mean size.", "method": "Plane-wave PAW DFT in our DFT code. rev-vdW-DF2 made the structures and vibrations, from starts that learned potentials proposed, and r²SCAN+rVV10, optB88-vdW and RPBE are single points on those structures. optB88-vdW is close kin to rev-vdW-DF2, so their agreement shows little. RPBE has no dispersion, so it binds large fragments too weakly, to the slab and to each other. A star marks what is adsorbed. Energies are electronic, with no zero-point energy unless they say so. PET-MAD ran with D3 dispersion. The slab is Pt48Si48, with its lowest 48 atoms held, in a cell of 1.58 nm² by 22.5 Å, with a dipole correction. Its k-mesh is 2×2 shifted for structures and 2×2 shifted for energies, which are extrapolated from a Gaussian smearing of 0.2 eV. Each energy had a search for lower electronic states. rev-vdW-DF2's also tested for a magnet, and the other methods have spin only where it found one. Each layer is the lowest that was found with every copy whole and touching the slab, and with no atom of the slab over about 1.8 Å from its site. It has to repeat with the cell, so an order that doesn't fit is missed. Copies may not come within bonding distance, of about 1.25 single bonds, except by metal, Si or B atoms, or as bare P. Nothing here tests a layer against breaking up, or against a compound of the film.", "known_errors": ["Against 9 binding energies of H, O and small molecules on Ru, Rh and Ir, derived from measurements, the mean absolute error was 0.33 eV (29% of the mean size) in rev-vdW-DF2, 0.49 (43%) in r²SCAN+rVV10, 0.33 (29%) in optB88-vdW and 0.29 (25%) in RPBE. In rev-vdW-DF2, all of them were too strong. RPBE's error is mostly that of NH₃ and two alkanes, which it binds too weakly or not at all. In rev-vdW-DF2, 7 differences between them of over 0.2 eV (0.61 on average) were 25% off, and 100% had the right sign. So rev-vdW-DF2 missed our pass mark (0.2 eV and 25%, with differences under 50% off and 85% right in sign). Trends between faces are barely tested. No measured case had a halogen, a precursor or a large ligand, or was on Mo or a compound.", "Against the 7 densest layers seen in vacuum on Ru and Rh, the mean absolute error was 0.10 of a layer (17% of the mean size) in rev-vdW-DF2, 0.14 (23%) in r²SCAN+rVV10, 0.10 (17%) in optB88-vdW and 0.08 (14%) in RPBE. Ours end where one more molecule binds by under 30 kT, partly at assumed temperatures, and Cl's and Br's were 56% and 31% too dense in rev-vdW-DF2, though slow sticking may limit the measured ones. Against 2 measured falls of binding with coverage on Ru, the mean absolute error was 0.18 eV (41% of the mean size) in rev-vdW-DF2, 0.15 (34%) in r²SCAN+rVV10, 0.18 (40%) in optB88-vdW and 0.07 (16%) in RPBE. So rev-vdW-DF2 met our pass mark (20% in the layers, and 0.2 eV and 50% in the falls). No measured case was of a large ligand, or on Mo or a compound.", "For 42 random fragments and faces, a search twice as long from another seed differed by 0.010 eV a copy on average over 216 counts (4% of their mean change with coverage), and 0.24 at worst, where no atom of the slab had moved by over 0.8 Å. Where one had, it was 0.037 eV a copy on average over 69 counts (11% of their mean change with coverage), and 0.23 at worst.", "In 54 random cases with no spin in the narrower cells, VASP's r²SCAN+rVV10 gave the changes in a copy's mean energy with coverage within 0.011 eV of this program's on average (2.4% of their mean size), and 0.05 eV at worst."], "search": "At each count the learned potential PET-MAD began 64 to 128 relaxations, of ordered and random arrangements and of changes to the lowest. Another learned potential also ranked the lowest, with short anneals. DFT relaxed up to 4 of each count, and a lower one may exist.", "reaction": "½ H2(g) → H*", "how_to_read": "A further copy's energy is the mean for those added since the row before. Structures have z from the clean slab's highest atom. Only the last listed copy vibrates, with everything else still, and it needn't be a typical one.", "clean_face_in_rev-vdW-DF2": {"sides_Å": [[13.3, 0.0], [-5.96, 11.88]], "repeats_of_its_smallest_cell": 4, "work_function_eV": 5.07, "highest_atoms_Å": "Si 3.23 7.17 -1.88; Si -1.58 10.14 -1.88; Si 8.04 4.20 -1.88; Si -0.44 1.22 -1.88; Si 4.39 10.55 -1.88; Si 5.53 1.64 -1.88; Si 9.20 7.59 -1.88; Si 0.72 4.61 -1.88; Pt 5.21 8.37 -1.12; Pt 0.40 11.34 -1.12; Pt 10.02 5.40 -1.12; Pt 1.54 2.43 -1.12; Pt 10.53 0.98 -1.12; Pt 5.72 3.95 -1.12; Pt -3.91 9.89 -1.12; Pt 0.90 6.92 -1.12; Pt 7.83 1.90 -0.97; Pt 3.02 4.87 -0.96; Pt 6.69 10.82 -0.96; Pt -1.80 7.84 -0.97; Pt 2.43 9.34 -0.97; Pt 3.58 0.42 -0.97; Pt 7.24 6.37 -0.97; Pt -1.24 3.40 -0.97; Si 0.15 9.08 0.00; Si 1.30 0.17 0.00; Si 4.96 6.11 0.00; Si 9.77 3.14 0.00; Si 2.66 11.63 0.00; Si 3.81 2.72 0.00; Si 7.48 8.66 0.00; Si -1.00 5.69 -0.01"}, "layers": [{"copies": 1, "per_nm²": 0.6, "each_further_copy_eV": {"rev-vdW-DF2": -0.64, "r²SCAN+rVV10": -0.82, "optB88-vdW": -0.64, "RPBE": -0.59, "range": "0.23 eV, 34% of their mean size (0.18 eV without RPBE)", "signs": "agree"}, "in_rev-vdW-DF2": {"copies_by_their_bonds": {"H to 1 Si": 1}, "bonds_to_the_slab_Å": {"H–Si": "1.49"}, "mean_bader_charge_e": -0.61, "work_function_eV": 5.04, "largest_move_of_a_slab_atom_Å": 0.06, "the_last_copy's_wavenumbers_cm-1": "523 598 2091", "structure_Å": "H 7.77 8.48 1.40"}}, {"copies": 4, "per_nm²": 2.5, "each_further_copy_eV": {"rev-vdW-DF2": -0.66, "r²SCAN+rVV10": -0.84, "optB88-vdW": -0.64, "RPBE": -0.6, "range": "0.24 eV, 35% of their mean size (0.20 eV without RPBE)", "signs": "agree"}, "mean_of_all_copies_eV": {"rev-vdW-DF2": -0.65, "r²SCAN+rVV10": -0.83, "optB88-vdW": -0.64, "RPBE": -0.6}, "in_rev-vdW-DF2": {"copies_by_their_bonds": {"H to 1 Si": 4}, "bonds_to_the_slab_Å": {"H–Si": "1.49 to 1.50"}, "to_the_nearest_other_copy_Å": "5.66", "mean_bader_charge_e": -0.61, "work_function_eV": 4.96, "largest_move_of_a_slab_atom_Å": 0.07, "the_last_copy's_wavenumbers_cm-1": "527 599 2086", "structure_Å": "H 7.81 8.47 1.40; H 2.99 11.44 1.40; H -0.68 5.50 1.40; H 4.14 2.52 1.40"}}, {"copies": 8, "per_nm²": 5.1, "each_further_copy_eV": {"rev-vdW-DF2": -0.63, "r²SCAN+rVV10": -0.8, "optB88-vdW": -0.62, "RPBE": -0.58, "range": "0.22 eV, 33% of their mean size (0.18 eV without RPBE)", "signs": "agree"}, "mean_of_all_copies_eV": {"rev-vdW-DF2": -0.64, "r²SCAN+rVV10": -0.81, "optB88-vdW": -0.63, "RPBE": -0.59}, "in_rev-vdW-DF2": {"copies_by_their_bonds": {"H to 1 Si": 8}, "bonds_to_the_slab_Å": {"H–Si": "1.50"}, "to_the_nearest_other_copy_Å": "3.77", "mean_bader_charge_e": -0.61, "work_function_eV": 4.92, "largest_move_of_a_slab_atom_Å": 0.06, "the_last_copy's_wavenumbers_cm-1": "521 595 2072", "structure_Å": "H 9.49 3.27 1.41; H 2.91 11.43 1.41; H 4.05 2.51 1.41; H -0.76 5.49 1.41; H 4.67 6.24 1.41; H 7.72 8.46 1.41; H -0.14 9.21 1.41; H 1.01 0.30 1.41"}}, {"copies": 12, "per_nm²": 7.6, "each_further_copy_eV": {"rev-vdW-DF2": 0.05, "r²SCAN+rVV10": 0.0, "optB88-vdW": 0.08, "RPBE": 0.19, "range": "0.19 eV, of values near zero (0.08 eV without RPBE)", "signs": "too near zero to tell"}, "mean_of_all_copies_eV": {"rev-vdW-DF2": -0.41, "r²SCAN+rVV10": -0.54, "optB88-vdW": -0.39, "RPBE": -0.33}, "in_rev-vdW-DF2": {"copies_by_their_bonds": {"H to 1 Si": 8, "H to 1 Pt": 4}, "bonds_to_the_slab_Å": {"H–Pt": "1.63", "H–Si": "1.49 to 1.50"}, "to_the_nearest_other_copy_Å": "2.83 to 3.60", "mean_bader_charge_e": -0.44, "work_function_eV": 4.91, "largest_move_of_a_slab_atom_Å": 0.16, "the_last_copy_is_bonded": "H to 1 Pt", "the_last_copy's_wavenumbers_cm-1": "454 527 1947", "structure_Å": "H 9.50 3.23 1.40; H 2.93 11.43 1.37; H 4.02 2.69 1.47; H -0.80 5.64 1.48; H 4.66 6.23 1.38; H -2.40 7.90 0.71; H 1.17 0.36 1.47; H 6.08 10.86 0.71; H 0.04 9.30 1.47; H -2.11 11.79 0.69; H 7.72 8.46 1.38; H -0.97 2.86 0.70"}}, {"copies": 16, "per_nm²": 10.1, "each_further_copy_eV": {"rev-vdW-DF2": 0.04, "r²SCAN+rVV10": 0.0, "optB88-vdW": 0.07, "RPBE": 0.18, "range": "0.18 eV, of values near zero (0.07 eV without RPBE)", "signs": "too near zero to tell"}, "mean_of_all_copies_eV": {"rev-vdW-DF2": -0.3, "r²SCAN+rVV10": -0.41, "optB88-vdW": -0.28, "RPBE": -0.2}, "in_rev-vdW-DF2": {"copies_by_their_bonds": {"H to 1 Si": 8, "H to 1 Pt": 8}, "bonds_to_the_slab_Å": {"H–Pt": "1.63", "H–Si": "1.49"}, "to_the_nearest_other_copy_Å": "2.87", "mean_bader_charge_e": -0.35, "work_function_eV": 4.9, "largest_move_of_a_slab_atom_Å": 0.14, "the_last_copy_is_bonded": "H to 1 Pt", "the_last_copy's_wavenumbers_cm-1": "458 528 1947", "structure_Å": "H 7.70 8.61 1.45; H -0.78 5.64 1.45; H 4.03 2.67 1.45; H 2.89 11.58 1.45; H 0.01 9.26 1.45; H 4.82 6.29 1.45; H 9.63 3.32 1.45; H 1.15 0.35 1.45; H -0.93 2.85 0.69; H 3.88 -0.12 0.69; H 2.74 8.79 0.69; H 7.55 5.82 0.69; H 12.02 -1.04 0.69; H -2.42 7.87 0.69; H 2.39 4.90 0.69; H 7.21 1.93 0.69"}}, {"copies": 20, "per_nm²": 12.7, "each_further_copy_eV": {"rev-vdW-DF2": 0.38, "r²SCAN+rVV10": 0.35, "optB88-vdW": 0.43, "RPBE": 0.54, "range": "0.19 eV, 45% of their mean size (0.08 eV without RPBE)", "signs": "agree"}, "mean_of_all_copies_eV": {"rev-vdW-DF2": -0.16, "r²SCAN+rVV10": -0.26, "optB88-vdW": -0.14, "RPBE": -0.06}, "in_rev-vdW-DF2": {"copies_by_their_bonds": {"H to 1 Pt": 12, "H to 1 Si": 8}, "bonds_to_the_slab_Å": {"H–Pt": "1.60 to 1.64", "H–Si": "1.49"}, "to_the_nearest_other_copy_Å": "2.34 to 2.84", "mean_bader_charge_e": -0.29, "work_function_eV": 4.8, "largest_move_of_a_slab_atom_Å": 0.25, "the_last_copy_is_bonded": "H to 1 Pt", "the_last_copy's_wavenumbers_cm-1": "463 583 1945", "structure_Å": "H -0.74 5.63 1.43; H -1.04 2.91 0.68; H 3.77 -0.06 0.68; H 2.62 8.85 0.68; H 7.44 5.88 0.68; H 7.74 8.60 1.44; H 4.08 2.66 1.44; H 2.93 11.57 1.43; H 4.94 8.55 0.53; H 9.76 5.58 0.53; H 1.28 2.61 0.53; H 0.13 11.52 0.53; H 1.35 0.35 1.52; H 0.20 9.26 1.52; H 5.02 6.29 1.52; H 9.83 3.32 1.52; H 2.52 5.12 0.76; H 7.33 2.15 0.76; H 6.18 11.07 0.76; H -2.30 8.09 0.76"}}, {"copies": 24, "per_nm²": 15.2, "mean_of_all_copies_eV": {"rev-vdW-DF2": -0.08, "r²SCAN+rVV10": -0.16, "optB88-vdW": -0.06, "RPBE": 0.03}, "in_rev-vdW-DF2": {"copies_by_their_bonds": {"H to 1 Pt": 11, "H to 1 Si": 9, "H to 2 Pt": 3, "H to 1 Pt and 1 Si": 1}, "bonds_to_the_slab_Å": {"H–Pt": "1.59 to 1.84", "H–Si": "1.49 to 1.80"}, "to_the_nearest_other_copy_Å": "1.92 to 2.86", "mean_bader_charge_e": -0.28, "work_function_eV": 4.68, "largest_move_of_a_slab_atom_Å": 1.03, "the_last_copy_is_bonded": "H to 1 Pt", "the_last_copy's_wavenumbers_cm-1": "513 547 1977", "structure_Å": "H 6.06 10.66 0.61; H 10.83 0.85 0.57; H -0.85 6.02 1.62; H -2.37 7.80 0.66; H 5.85 3.83 0.44; H 2.06 2.62 1.78; H 0.90 0.42 1.38; H -0.85 11.96 0.13; H 4.67 6.29 1.40; H -1.32 3.33 1.03; H 9.48 3.38 1.43; H -3.53 9.84 0.57; H 0.28 2.91 0.07; H 1.29 6.71 0.53; H -0.06 9.30 1.43; H 4.36 3.15 1.57; H 2.86 9.04 0.78; H 7.23 1.89 0.66; H 2.76 11.81 1.53; H 2.60 4.59 0.73; H 7.15 6.32 1.03; H 7.66 9.04 1.63; H 8.81 5.92 0.12; H 3.48 0.45 1.12"}}, {"copies": 28, "per_nm²": 17.7, "mean_of_all_copies_eV": {"rev-vdW-DF2": 0.01, "r²SCAN+rVV10": -0.06, "optB88-vdW": 0.03, "RPBE": 0.11}, "in_rev-vdW-DF2": {"copies_by_their_bonds": {"H to 1 Pt": 12, "H to 1 Si": 10, "H to 2 Pt": 4, "H to 1 Pt and 1 Si": 2}, "bonds_to_the_slab_Å": {"H–Pt": "1.59 to 1.85", "H–Si": "1.49 to 1.77"}, "to_the_nearest_other_copy_Å": "1.91 to 2.54", "mean_bader_charge_e": -0.27, "work_function_eV": 4.54, "largest_move_of_a_slab_atom_Å": 1.26, "the_last_copy_is_bonded": "H to 2 Pt", "the_last_copy's_wavenumbers_cm-1": "596 1046 1229", "structure_Å": "H 2.69 8.79 0.66; H 5.43 6.65 1.68; H 3.03 11.48 1.42; H 13.42 0.42 0.56; H 3.79 6.37 0.55; H 0.40 9.35 1.61; H 6.55 10.53 1.23; H 11.40 0.06 0.14; H 2.88 4.59 1.23; H 7.87 8.37 1.37; H 5.81 4.35 1.83; H 6.09 -0.29 0.57; H 7.39 5.77 0.69; H 7.85 1.80 1.02; H -1.78 7.75 1.02; H -0.64 5.54 1.42; H 12.32 2.84 0.66; H -3.83 10.29 1.83; H 6.72 3.01 0.06; H -2.25 11.71 0.69; H -2.91 8.95 0.06; H 9.76 5.65 0.57; H 4.20 2.42 1.37; H 10.03 3.40 1.61; H 1.76 0.71 1.67; H 1.37 2.43 0.48; H 5.04 8.37 0.48; H 1.78 6.00 0.13"}}, {"copies": 32, "per_nm²": 20.3, "mean_of_all_copies_eV": {"rev-vdW-DF2": 0.08, "r²SCAN+rVV10": 0.02, "optB88-vdW": 0.09, "RPBE": 0.19}, "in_rev-vdW-DF2": {"copies_by_their_bonds": {"H to 1 Si": 12, "H to 1 Pt": 10, "H to 2 Pt": 9, "H to 1 Pt and 1 Si": 1}, "bonds_to_the_slab_Å": {"H–Pt": "1.61 to 1.92", "H–Si": "1.49 to 1.87"}, "to_the_nearest_other_copy_Å": "1.89 to 2.52", "mean_bader_charge_e": -0.28, "work_function_eV": 4.59, "largest_move_of_a_slab_atom_Å": 1.46, "the_last_copy_is_bonded": "H to 2 Pt", "the_last_copy's_wavenumbers_cm-1": "567 851 1586", "structure_Å": "H 5.40 1.50 2.13; H 2.24 9.26 1.08; H -0.19 9.28 1.39; H 4.53 10.82 1.63; H 5.58 4.33 1.47; H 9.34 3.35 1.34; H 10.75 0.97 0.67; H 3.95 8.71 0.05; H 3.34 0.19 1.12; H 3.36 2.79 2.02; H 6.28 10.91 0.59; H -3.66 9.84 0.68; H 1.13 6.84 0.69; H 6.27 9.27 -0.33; H 2.67 3.26 -0.36; H 8.82 5.71 0.09; H -1.50 3.34 1.09; H -2.15 7.88 0.60; H 2.71 4.93 0.68; H 0.90 0.41 1.40; H 4.55 6.64 1.48; H -2.18 6.26 -0.44; H 7.40 9.15 1.65; H 0.27 2.80 0.07; H 7.12 6.28 1.17; H 0.91 4.80 1.65; H -3.89 7.80 1.64; H -1.06 6.20 1.66; H 7.31 0.52 -0.20; H 2.53 12.17 1.63; H -0.85 11.69 0.12; H 6.98 2.87 0.48"}}, {"copies": 37, "per_nm²": 23.4, "mean_of_all_copies_eV": {"rev-vdW-DF2": 0.18, "r²SCAN+rVV10": 0.14, "optB88-vdW": 0.18, "RPBE": 0.29}, "in_rev-vdW-DF2": {"copies_by_their_bonds": {"H to 2 Pt": 17, "H to 1 Si": 12, "H to 1 Pt": 8}, "bonds_to_the_slab_Å": {"H–Pt": "1.59 to 1.90", "H–Si": "1.50"}, "to_the_nearest_other_copy_Å": "2.01 to 2.44", "copies_under_a_slab_atom": 2, "mean_bader_charge_e": -0.25, "work_function_eV": 4.5, "largest_move_of_a_slab_atom_Å": 1.39, "the_last_copy_is_bonded": "H to 2 Pt", "the_last_copy's_wavenumbers_cm-1": "482 1150 1348", "structure_Å": "H 7.94 2.04 1.37; H 6.87 11.00 1.38; H -1.63 8.13 1.66; H 3.29 5.04 1.40; H 2.00 5.95 0.09; H 6.64 2.94 0.13; H 5.54 11.86 0.12; H -2.81 8.89 0.11; H 4.80 7.23 1.87; H 9.38 4.24 1.87; H 1.09 1.26 1.87; H -0.02 10.44 1.96; H 1.90 8.20 -0.50; H 6.67 5.15 -0.32; H 11.47 2.15 -0.22; H -2.99 11.06 -0.21; H 6.01 9.63 -0.29; H -2.38 6.68 -0.34; H 2.38 3.71 -0.36; H 7.14 0.68 -0.34; H 5.14 0.02 0.17; H 4.01 8.98 0.19; H 8.89 6.01 0.23; H 0.36 3.05 0.23; H -4.32 8.97 1.84; H 0.15 5.82 2.20; H 5.25 2.93 1.85; H 4.16 11.98 1.88; H 2.90 2.87 2.05; H 1.82 11.82 2.14; H 6.64 8.83 2.07; H -2.25 5.79 2.33; H -1.22 3.31 1.53; H 3.59 0.47 1.39; H 2.36 9.33 1.41; H 7.28 6.39 1.41; H 0.23 6.96 0.23"}}], "denser_layers": "The search stopped at our limit of 24 copies a nm². The last rows may lie past any real saturation.", "whether_the_methods_agree_on_further_copies": {"margin_eV": 0.05, "on_each_member's_sign": {"agree": 4, "disagree": 0, "too_close_to_tell": 2}, "on_each_pair's_order": {"agree": 11, "disagree": 0, "too_close_to_tell": 4}}, "doubts": ["Some of these results are doubtful; see the notes after them."], "notes_on_the_results": {"doubts": ["With 24, 28, 32, 37 in the cell, atoms of the slab move by up to 1.5 Å, which the listed structures don't show. So those energies include a lifting of atoms or a rebuilding of the face, which wasn't searched for itself. They can lie several eV a cell above the lowest, so no further copy's energy is listed between such a row and the next."]}, "run_times": ["a search for a fragment's layers with the learned potential PET-MAD (133 atoms): 5,691 s on 16 vCPUs (AMD EPYC).", "anneals by molecular dynamics, and relaxations with a learned potential, and not DFT, 10 runs (97 to 133 atoms): 95 to 157 s each on one shared H100.", "relaxations with a learned potential, and not DFT, 10 runs (97 to 133 atoms): 1 to 9 s each on one shared H100.", "rev-vdW-DF2 relaxation of a slab in our DFT code, 38 runs (96 to 133 atoms): 43 to 455 s each on 16 vCPUs (AMD EPYC, Intel Xeon).", "rev-vdW-DF2 single point on a slab in our DFT code, with a search for lower electronic states, 12 runs (96 to 133 atoms): 43 to 468 s each on 16 vCPUs (AMD EPYC, Intel Xeon).", "r²SCAN+rVV10 single point on a slab in our DFT code, with a search for lower electronic states, 11 runs (96 to 133 atoms): 121 to 246 s each on 16 vCPUs (AMD EPYC).", "optB88-vdW single point on a slab in our DFT code, with a search for lower electronic states, 11 runs (96 to 133 atoms): 35 to 89 s each on 16 vCPUs (AMD EPYC).", "RPBE single point on a slab in our DFT code, with a search for lower electronic states, 11 runs (96 to 133 atoms): 31 to 48 s each on 16 vCPUs (AMD EPYC).", "rev-vdW-DF2 force constants of an adsorbate by finite differences in our DFT code, 10 runs (97 to 133 atoms): 103 to 179 s each on 16 vCPUs (AMD EPYC)."]}